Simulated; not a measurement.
{"formula": "ScCu2Zn10", "space_group": "Fmmm", "property": "optical response and colour of a metal", "method": {"name": "r²SCAN", "program": "dft", "known_error": "In our tests on 21 metals, its reflectance near 633 nm missed the measured one by 4 percentage points in the median, but by 19 to 28 in copper, TiN and AuAl₂, and in an earlier test by 38 in VN."}, "notes": ["The spectrum is that of independent particles, without local fields or spin–orbit coupling. The free electrons' damping isn't calculated, but taken as 0.1 eV. The transitions between bands are smeared by 0.1 eV, and their lifetimes, which would smooth peaks and dips, are left out.", "A reflectance is a flat surface's at normal incidence, and the colour is that of its mirror reflection in daylight. They and ε are means over polarisations. The film is free-standing and has that mean ε, and the sunlight is AM1.5G. The sphere is far smaller than the wavelength, and a value for a range is a mean over photon energy. The dip is the lowest clear local minimum from 390 to 750 nm, and its place is only rough.", "The lowest plasmon is taken as the first energy at which ε₁ rises through zero with an ε₂ under 2, or under 5 if that zero is sharp. The strongest peak of energy loss can lie far higher. Over 8 eV ε₁ often grazes zero, so the plasmon can be many eV wide, and another zero could have counted. Its energy hasn't been tested against measurement."], "structure": {"cell": {"a": 4.96, "b": 12.2, "c": 12.231}, "sites": [["Sc", "4a", 0, 0, 0], ["Cu", "8e", 0.25, 0.25, 0], ["Zn", "8d", 0.25, 0, 0.25], ["Zn", "16m", 0, 0.1088, 0.3949], ["Zn", "16m", 0, 0.1775, 0.1702]], "relaxed_in": "r²SCAN", "starting_structure": "a calculated one from the Alexandria database"}, "values": {"unscreened_plasma_energy_of_free_electrons_eV": 5.44, "least_unscreened_plasma_energy_over_polarisations_eV": 5.1, "polarisation_of_plasmon_and_onset": "along a", "lowest_plasmon_eV": 12.61, "interband_onset_eV": null, "reflectance_percent": {"450 nm": 59, "550 nm": 56, "633 nm": 59, "650 nm": 61}, "permittivity_at_633_nm": {"ε1": -4.7, "ε2": 18}, "dip_in_reflectance": {"wavelength_nm": 530, "reflectance_percent": 56}, "interband_ε2": {"0.5 eV": 103, "0.75 eV": 62, "1 eV": 43, "1.25 eV": 29, "1.5 eV": 24, "2 eV": 18, "3 eV": 22, "5 eV": 4.8}, "plasmonic_quality_−ε1/ε2_at_633_nm": 0.27, "colour_CIELAB": {"L*": 80, "a*": 3, "b*": -1, "C*": 3}, "sunlight_absorbed_by_an_opaque_piece_percent": 32, "daylight_through_a_10_nm_film_percent": 22, "width_of_hyperbolic_range_eV": 0.0, "absorption_of_a_small_sphere_in_water_um2_per_um3": {"400 to 700 nm": 12, "700 to 1350 nm": 4.0}, "mean_interband_ε2_from_800_to_2500_nm": 47}, "ground_state": {"method": "r²SCAN", "program": "dft", "energy_above_hull_meV_per_atom": 8, "magnetic_order": "none"}, "notes_on_the_results": {"notes": ["The free electrons' plasma energy is 5.44 eV (6.0 along a, 5.1 along b and 5.2 along c). The plasmon is given for light polarised along a, where the crystal conducts best. That polarisation's ε₁ first rises through zero at 2.68 eV, but with an ε₂ of 17 that is too damped to count as a plasmon. The lowest zero that is sharp, or has little loss, is the plasmon at 12.61 eV.", "Up to 8 eV, the mean ε₂ of the transitions between bands has a local peak of 23 at 2.8 eV. For light polarised along a, the ε₂ of the transitions between bands is already over 1 at 0.3 eV, the lowest energy that is looked at, so no onset is given. A clear window, in which it stays under 1 just above the plasmon, is looked for only where the plasmon lies under 5 eV.", "At 633 nm, by axis, ε is −12 + 14i along a, −3.1 + 21i along b and 0.89 + 18i along c. Depending on the polarisation, it reflects 69% along a, 58% along b and 51% along c, a contrast of 18 points.", "The absorption of a small sphere of it in water has no strong, clear peak between 0.5 and 5 eV, but rises to 71 μm² per μm³ by 5 eV. The sphere's plasmon needs ε₁ near −3.5 and a small ε₂.", "From 1.94 eV to 2.44 eV, ε₁ is negative for one polarisation and positive for another. But to count as hyperbolic it has to be larger in size than ε₂ in both, and no such range is 0.05 eV wide. Within that stretch it comes nearest at 2.08 eV, where ε is −9.0 + 13i along a, −1.3 + 22i along b and 3.5 + 22i along c."]}, "run_times": {"this_property": ["r²SCAN single point with independent-particle optics (13 atoms, 375 k-points, 151 bands, k·p interpolation between the k-points): 2.9 min on 4 vCPUs (AMD EPYC)."]}}